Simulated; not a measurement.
{"formula": "ZrHg", "space_group": "P4/mmm", "property": "electron–phonon coupling and superconductivity", "method": {"name": "An attempt at harmonic phonons and their coupling to the electrons by linear response in r²SCAN, without spin–orbit coupling, and then at the isotropic Eliashberg equations, with an assumed μ* of 0.13, the conventional value (arXiv:cond-mat/9604124), which we take at the phonons' root mean square energy", "program": "dft", "known_error": "In our tests on 39 superconductors it gave 0.3 to 5.5 times the measured transition temperature, and typically 1.3 times, on 20 its λ was typically 1.5 times the value inferred from experiment, and a few metals that hardly superconduct, or don't, got transitions of up to 12 K."}, "notes": ["Spin fluctuations are left out, and if they are strong here they would lower the transition, or remove it. Spin–orbit coupling is left out, which may matter with Hg.", "The remaining notes are on the crystal's structure and ground state.", "r²SCAN can give a metal moments that are too large, or that the real one lacks, and can choose the wrong order."], "caution": "Some of these results are doubtful; see the notes after them.", "structure": {"cell": {"a": 3.18, "c": 4.223}, "sites": [["Zr", "1a", 0, 0, 0], ["Hg", "1d", 0.5, 0.5, 0.5]], "relaxed_in": "r²SCAN", "starting_structure": "a measured one from the Crystallography Open Database"}, "values": {"electron_phonon_coupling_lambda": null, "superconducting_temperature_K": null}, "ground_state": {"method": "r²SCAN", "program": "dft", "energy_above_hull_meV_per_atom": 0, "magnetic_order": "antiferromagnetic", "kind_of_order_is_decided_in_this_method": false}, "notes_on_the_results": {"notes": ["No value is given. The ground state has moments, which a run in PBEsol didn't keep, and this calculation is of the crystal without them.", "The run's numbers follow all the same. They may be far off.", "The DFT code relaxed the crystal again in r²SCAN, where its volume is 0.9% smaller and its cell's proportions change by 2%. Linear response gave its harmonic phonons and their coupling to the electrons, on a mesh that stands for a supercell 12 Å wide. The electrons' smearing of 0.4 eV, with which the phonons were calculated, can hide a weak charge-density wave. For the sums over the Fermi surface, the phonons and their coupling were interpolated onto a much denser mesh.", "Coupling: λ = 0.54, with 0.93 states per eV per atom at r²SCAN's Fermi level. The phonons that couple have a logarithmic mean of 9.2 meV and a root mean square of 13.3 meV, so λ⟨ω²⟩ = 95 meV². That product goes inversely as the mass of the atoms that move, so it weighs light atoms most, and compares the strength of scattering only between crystals of like masses. The highest phonon is 25.4 meV.", "Phonons under 10.7 meV give half of λ. By wavevector, the 35% of the zone that couples most strongly gives half. The three lowest of the 6 branches give 52%. By the atoms that move, Zr gives 0.28 and Hg gives 0.26.", "Transition: the isotropic Eliashberg equations give 0.91 K with an assumed repulsion of μ* = 0.13 at the phonons' root mean square energy, 1.5 K with 0.10 and 0.49 K with 0.16. McMillan's formula gives 1.1 K, and Allen and Dynes's 1.1 K.", "The anisotropic equations, which let the gap vary over the Fermi surface as it can in a clean crystal, and follow the density of states away from the Fermi level, give 1.0 K. At a quarter of that temperature, the middle 90% of the states at the Fermi level have gaps of 0.10 to 0.19 meV, a spread of 58% of their mean.", "The coupling makes the electrons 1 + λ = 1.54 times as heavy, and with that their heat capacity over the temperature is γ = 6.75 mJ/(mol K²) per formula unit. The bands alone give a plasma energy of E = 5.6 eV and a Fermi speed of v = 0.52 × 10⁶ m/s, in the mean over directions. Without defects, the London penetration depth is then ħc√(1 + λ)/E = 44 nm. Mitrović's fit gives a superconducting gap of Δ = 0.139 meV for the isotropic transition, and so a coherence length of ħv/(πΔ(1 + λ)) = 512 nm.", "With an eighth of the points on the mesh for the Fermi surface, λ comes out 1% higher, and the transition within 0.1 K. The full mesh's density of states is within 3% of the converged one. The phonons' own mesh wasn't refined.", "The remaining notes are on the crystal's structure and ground state.", "Learned potentials relaxed some other structures of this formula and put them higher, and DFT didn't calculate them, so one may still be lower.", "The magnetic order is undecided, since the lowest states are too close to rank with confidence.", "In its magnetic order, a distortion strains the crystal by up to 1.3% and shifts atoms by up to 0.02 Å, which is averaged out in the structure that is given."]}, "run_times": {"this_property": ["r²SCAN single point (2 atoms, 192 k-points): 5 s on 4 vCPUs (Intel Xeon).", "r²SCAN relaxation, 2 runs (2 atoms, 5 steps): 7 s (1,936 k-points) and 16 s (4,840 k-points) on 4 vCPUs.", "r²SCAN DFPT electron–phonon coupling with its ground state, Boltzmann resistivity and Eliashberg equations (2 atoms, 864 k-points, 32-point q-mesh, 16,384-point fine k- and q-mesh): 4.9 min on 16 vCPUs (Intel Xeon).", "Together these used 80 vCPU-minutes."]}}